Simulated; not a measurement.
{"formula": "CaScPuO6", "space_group": "P-31c", "property": "band gap", "method": {"name": "HSE06, without phonons or spin–orbit coupling", "program": "dft", "known_error": "We have no test on such magnets, and in our tests on four magnetic dioxides of actinides HSE06 missed the measured gap by 0.3 eV on average."}, "notes": ["The least direct gap is taken within one spin.", "Spin–orbit coupling, which is left out, splits a partly filled f shell, and may change this gap markedly.", "The remaining notes are on the crystal's structure and ground state.", "A partly filled 5f shell has several states in r²SCAN, and a calculation can end in one that is up to 0.1 eV per atom above the lowest, with another gap and another ranking of the magnetic orders.", "r²SCAN puts the filled 5f levels of plutonium too high and the empty ones too low, so the real gap may be much wider than r²SCAN's, as it was by 1.5 to 2 eV in our tests of three dioxides.", "r²SCAN can choose the wrong magnetic order, or give one to a crystal that really has none."], "caution": "The crystal's structure or ground state is in some doubt; see the notes after the results.", "structure": {"cell": {"a": 5.476, "c": 9.688}, "sites": [["Ca", "2b", 0, 0, 0], ["Sc", "2c", "1/3", "2/3", 0.25], ["Pu", "2d", "2/3", "1/3", 0.25], ["O", "12i", 0.0153, 0.3689, 0.6401]], "relaxed_in": "r²SCAN", "starting_structure": "a calculated one from the Alexandria database"}, "values": {"band_gap_eV": 3.08, "gap_type": "indirect", "valence_top_at": "Γ", "conduction_bottom_at": "M", "least_direct_gap_eV": 3.12, "least_direct_gap_at": "Γ", "band_gap_with_spin_orbit_eV": null}, "ground_state": {"method": "r²SCAN", "program": "dft", "energy_above_hull_meV_per_atom": 44, "band_gap_eV": 1.96, "band_gap_with_spin_orbit_eV": 1.57, "magnetic_order": "ferromagnetic", "kind_of_order_is_decided_in_this_method": false}, "notes_on_the_results": {"notes": ["Both edges belong to the majority spin.", "HSE06 with spin–orbit coupling isn't set up here for magnets. The change that the coupling makes in r²SCAN would leave a gap of 2.69 eV, but what it does to this partly filled shell there needn't hold in HSE06.", "The remaining notes are on the crystal's structure and ground state.", "The ground state's moments on plutonium are the spins alone, without the orbital moments that spin–orbit coupling brings. The real moments on plutonium, and their order, may be quite different, or they may vanish.", "The magnetic order is undecided, since the lowest states are too close to rank with confidence.", "The gap depends on the order: in r²SCAN and on the same k-points, another state, with opposed spins and no net moment, has a gap that is 0.09 eV wider."]}, "run_times": {"this_property": ["HSE06 single point with band energies, 2 runs (18 atoms, 48 k-points, bands at 2 k-points, spin-polarised): 2.9 to 5.0 min each on 16 vCPUs (Intel Xeon).", "PBEsol+U single point, 2 runs (18 atoms, 12 k-points, spin-polarised): 10 to 11 s each on 4 vCPUs (Intel Xeon).", "PBEsol+U search for the lowest filling of the orbitals (18 atoms, 12 k-points, spin-polarised, light settings): 86 s on 4 vCPUs (Intel Xeon).", "Together these used 2.2 vCPU-hours."]}}